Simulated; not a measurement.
{"formula": "WB2", "space_group": "P6_3/mmc", "property": "relaxed structure and ground state", "method": {"name": "B3LYP", "program": "dft", "in_general": "The crystal is relaxed with density functional theory in a plane-wave PAW code, using B3LYP, a hybrid functional that was fitted to molecules, with a fifth of exact exchange, with spin. DFT starts from a learned potential's guess (PET-MAD or PET-OMat) where that lies near the starting structure, and from the starting structure too where the guess goes far. A few collinear magnetic orders are tried wherever a moment survives, and the relaxation keeps the starting symmetry unless such an order lowers it. All this is at 0 K, for perfectly ordered crystals, without zero-point energy, spin–orbit coupling, a Hubbard U or long-range dispersion forces. Here r²SCAN relaxes each crystal first and searches its magnetic orders. B3LYP then relaxes it again on a coarser k-mesh, and its energy is corrected to the usual mesh by the change that r²SCAN shows between the two. In HSE06, where we tested it, that leaves an error of about 2 meV per atom in an insulator, and up to 20 in a metal. Where both functionals give a crystal no moments and a gap of over 0.15 eV, and r²SCAN shows that the coarser mesh displaces its structure, that is corrected in the same way.", "caveats": ["This compound was long called W₂B₅, but is now known to be W₂B₄."]}, "notes": ["B3LYP began from r²SCAN's result, and ran on a coarser k-mesh. Its energy is corrected to the usual mesh by the change that r²SCAN shows between the two, which in a metal leaves it uncertain by 5 to 20 meV per atom."], "values": {"volume_Å3_per_atom": 9.28, "density_g_per_cm3": 12.25, "formation_energy_eV_per_atom": -0.228, "band_gap_eV": 0.0, "magnetic_order": "none"}, "structure": {"cell": {"a": 3.027, "c": 14.04}, "sites": [["W", "4f", "1/3", "2/3", 0.6351], ["B", "2b", 0, 0, 0.25], ["B", "2c", "1/3", "2/3", 0.25], ["B", "4f", "1/3", "2/3", 0.0232]], "relaxed_in": "B3LYP", "starting_structure": "a calculated one from the Materials Project", "before_relaxation": {"space_group": "P6_3/mmc", "cell": {"a": 3.015, "c": 13.957}, "sites": [["W", "4f", "1/3", "2/3", 0.6356], ["B", "2b", 0, 0, 0.25], ["B", "2c", "1/3", "2/3", 0.25], ["B", "4f", "1/3", "2/3", 0.0233]]}}, "measured": ["Measured at an unlisted temperature: a = 2.983 Å and c = 13.879 Å (Arkiv foer Kemi 30, 115, 1969; COD 1510852). The relaxed volume is 4.2% larger. In the measured cell, the relaxed fractional coordinates put every atom within 0.04 Å of its measured place."], "notes_on_the_results": {"notes": ["Relaxed WB₂: space group P6_3/mmc, 12 atoms in the primitive cell, 9.28 Å³ per atom, 12.25 g/cm³", "Neighbours: W has 10 B (1 at 2.22, 3 at 2.35 and 6 at 2.38 Å) and 7 W (6 at 3.03 and 1 at 3.23 Å). B1 has 3 B at 1.75 Å and 6 W at 2.38 Å. B2 has 3 B at 1.75 Å and 6 W at 2.38 Å. B3 has 3 B at 1.87 Å and 4 W (1 at 2.22 and 3 at 2.35 Å).", "Formation energy: −0.228 eV per atom, from bcc W (space group Im-3m) and α-rhombohedral B (space group R-3m).", "Magnetism: no moments. No lower state with moments came from a search in r²SCAN, or from a start with high spins in B3LYP.", "r²SCAN had relaxed the crystal to 9.13 Å³ per atom.", "Band gap (B3LYP): none, so it is a metal."]}, "run_times": {"this_calculation": ["The learned potential PET-MAD, first guess at the structure, which DFT may not use (12 atoms): 14 s on 4 vCPUs (Intel Xeon).", "r²SCAN single point, 7 runs (12 atoms): from 3 s (128 k-points) to 7 s (1,024 k-points) on 4 vCPUs (AMD EPYC), summing to 38 s.", "r²SCAN relaxation, 2 runs (12 atoms): 5 s (1,024 k-points, 5 steps) and 10 s (432 k-points, 6 steps) on 16 vCPUs.", "B3LYP single point, 3 runs (12 atoms, 128 k-points): from 58 s to 2.4 min (spin-polarised) on 16 vCPUs, summing to 5.0 min.", "B3LYP relaxation (12 atoms, 128 k-points, 5 steps): 1.9 min on 16 vCPUs (Intel Xeon).", "Together these used 1.9 vCPU-hours."]}}